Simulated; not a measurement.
{"material": "P6₃/mmc Ti₃SiC₂(10-12) on Im-3m Cr(100)", "family": "joints between two conductors", "design": {"substrate": "Cr", "film": "Ti3SiC2", "fit": 1}, "method": "One abrupt interface between two stoichiometric slabs in vacuum, at 0 K, with the film strained to the substrate. Indices are on the axes of each space group's standard setting. Each crystal was relaxed beforehand in r²SCAN+rVV10 in VASP. The learned potential PET-MAD ranked its faces and endings, and with D3 chose the arrangement, and but for magnetic metals and some other magnets set the film's thinning and inner displacements and each slab's far face, which DFT holds as they are. r²SCAN+rVV10 in our DFT code (PAW, 480 eV, dipole correction) relaxed up to 6 Å on each side of the interface, and the same atoms of each slab alone, for up to three pairs of endings. The values are those of the pair with the highest work of separation less the cost of its two cuts, which is the potential's less what the bare slabs gain in DFT.", "check_against_measurements": {"summary": "The works were compared with published values for 30 pairs. The 6 pairs of solid elements, whose values rest on estimated surface energies, were 0.27 J/m² off (root mean square), but the 24 of a metal on a carbide, nitride or boride, mostly measured as liquid drops and then raised by 28% (the median by which the solid metals' calculated surface energies exceed their liquids' measured surface tensions), were 1.3 J/m² too high on average, and their differences hardly beat predicting none (1.15 against 1.26 J/m²). The work functions of 41 faces, nearly all of elements, were 0.31 eV off, and 0.11 eV too low on average. Works between other compounds, and the distance, are unchecked. About a fifth of the library was added after this comparison: most of its magnets, ordered alloys and semimetals, every crystal of over 24 atoms, and those with Pr, Nd or a noble gas.", "properties": {"work of separation": {"bar": "missed, with an error in a change of 1.18 J/m², against a bar of 0.45 and 1.44 for predicting no change", "least_change_taken_as_resolved": "1.45 J/m²"}, "contact potential": {"bar": "missed, with an error in a change of 0.41 eV, against a bar of 0.30 and 0.82 for predicting no change", "least_change_taken_as_resolved": "0.45 eV"}}}, "warnings": ["r²SCAN makes chromium's moments several times too large, and its real order is a spin-density wave, so these values needn't be real chromium's.", "Chromium's calculated lattice constant is 2.3% over the measured one, so the strains aren't real chromium's.", "Nothing tests how far the two crystals would react in time, or whether this interface could be grown. Other faces, endings or oxygen contents can give very different values."], "substrate": {"formula": "Cr", "space_group": "Im-3m", "lattice_lengths_A": [2.951, 2.951, 2.951], "face": "(100)", "cells_in_the_ending": 1, "outer_planes_before_relaxing": "Cr, Cr at 1.5 Å, Cr at 3.0 Å", "space_group_note": "The group is that without the spins. The cell was relaxed in a magnetic order of lower symmetry.", "bare_work_function_eV": 3.82}, "film": {"formula": "Ti3SiC2", "space_group": "P6_3/mmc", "lattice_lengths_A": [3.066, 3.066, 17.651], "face": "(10-12)", "cells_in_the_ending": 1, "outer_planes_before_relaxing": "SiC, Ti at 0.3 Å, C at 0.8 Å, Ti₃ at 1.3 Å (the cut goes through a plane of TiSi₂C₂, and leaves it partly filled, with SiC)", "on_the_relaxed_bare_face": "each element's outermost atom lies at a depth of 0.0 Å for Si, 0.2 Å for C and 0.4 Å for Ti", "note": "The lattice lengths are the unstrained crystal's, and the bare levels the strained film's.", "bare_work_function_eV": 4.72}, "fit": "1 cell of Ti₃SiC₂(10-12) on 6 of Cr(100), with [1-210] along [010], in 52.2 Å² and 108 atoms; the film is strained by −3.8% and −4.0% in the plane and +2.4% along its normal", "values": {"work_of_separation_J_per_m2": 3.41, "shortest_distance_across_A": 2.01, "contact_potential_eV": 0.89}, "standard_errors": {}, "definitions": {"work_of_separation_J_per_m2": "The energy to part the interface into two relaxed slabs, with the film still strained.", "shortest_distance_across_A": "The shortest distance between an atom of the substrate and one of the film.", "contact_potential_eV": "The film's work function less the substrate's, on the bare faces that join."}, "search": ["the learned potential PET-MAD, with D3's dispersion, relaxed 32 placings of 2 pairs of endings, and has a work of separation of 4.55 J/m² for this one", "Cr ends, before relaxing and in one cell of its face, in Cr, Cr at 1.5 Å, Cr at 3.0 Å", "Ti₃SiC₂ ends, before relaxing and in one cell of its face, in SiC, Ti at 0.3 Å, C at 0.8 Å, Ti₃ at 1.3 Å (the cut goes through a plane of TiSi₂C₂, and leaves it partly filled, with SiC)", "the potential has no spin, and was given V in place of Cr", "in the search, magnetic Cr kept its bulk's structure throughout"], "other_endings": [], "bonding": "shortest distance across 2.01 Å (C–Cr, the film's atom first); contacts within 1.17 times their covalent radii and 0.7 Å of both atoms' shortest: C–Cr 13.4 per nm² at 2.01–2.30 Å, Si–Cr 9.6 per nm² at 2.27–2.50 Å, Ti–Cr 13.4 per nm² at 2.53–3.19 Å", "magnetism": ["bulk Cr is antiferromagnetic, with 2.7 µB on Cr, which came lowest from 3 collinear starts in VASP's r²SCAN before it was relaxed, by 293 meV for each magnetic atom; longer and non-collinear orders weren't tried, and the real crystal's may differ", "in our DFT code's spheres, which differ from VASP's, its magnetic atoms nearest the interface have 1.7 to 2.9 µB on Cr, against 3.3 µB on Cr at the bare face; inside the slab they have 2.5 µB on Cr", "Cr's cells are counted as magnetic ones, and its slab's moments needn't cancel", "with spins started as in the bulk, the joined cell has −5.5 µB, and its parts 0.0"], "moments_of_the_structures_atoms_bohr_magnetons": [-3.27, 2.65, -2.46, 2.53, -2.46, 2.48, -2.11, 2.49, -3.27, 2.65, -2.46, 2.48, -2.41, 2.41, -2.32, 2.08, -3.27, 2.65, -2.45, 2.46, -2.38, 2.35, -2.25, 2.35, -3.27, 2.65, -2.46, 2.47, -2.42, 2.43, -2.14, 1.72, -3.28, 2.65, -2.47, 2.51, -2.52, 2.51, -2.53, 2.1, -3.28, 2.66, -2.48, 2.54, -2.57, 2.56, -2.74, 2.93, 0.04, 0.01, 0.03, -0.0, 0.0, 0.01, -0.1, -0.13, -0.0, -0.0, 0.01, 0.01, 0.0, 0.01, 0.01, -0.0, -0.0, 0.0, -0.0, -0.03, 0.0, -0.01, -0.0, 0.0, -0.0, 0.0, 0.0, 0.0, -0.0, -0.0, 0.0, 0.0, 0.0, -0.02, -0.0, -0.0, -0.0, -0.0, -0.01, 0.0, -0.0, -0.02, -0.01, 0.0, 0.01, -0.05, -0.0, -0.0, 0.01, 0.02, 0.03, -0.02, -0.01, 0.03, -0.13, 0.03, -0.01, -0.23, -0.04, -0.18], "structure": {"cell_A": [[2.951, 0.0, 0.0], [0.0, 17.705, 0.0], [0.0, 0.0, 38.4]], "symbols": "Cr Cr Cr Cr Cr Cr Cr Cr Cr Cr Cr Cr Cr Cr Cr Cr Cr Cr Cr Cr Cr Cr Cr Cr Cr Cr Cr Cr Cr Cr Cr Cr Cr Cr Cr Cr Cr Cr Cr Cr Cr Cr Cr Cr Cr Cr Cr Cr C Si Ti C Ti Ti Ti Ti C Ti C Si Si C Ti C Ti Ti Ti Ti C Ti C Si Si C Ti C Ti Ti Ti Ti C Ti C Si Si C Ti C Ti Ti Ti Ti C Ti C Si Si C Ti C Ti Ti Ti Ti C Ti Si C", "substrate_atoms": 48, "positions_from_the_learned_potential_A": [[1.48, 1.48, 6.94], [0.0, 0.0, 8.41], [1.48, 1.48, 9.89], [0.0, 0.0, 11.36], [1.48, 1.48, 12.84], [0.0, 0.0, 14.31], [1.48, 1.48, 15.79], [0.0, 0.0, 17.26], [1.48, 4.43, 6.94], [0.0, 2.95, 8.41], [1.48, 4.43, 9.89], [0.0, 2.95, 11.36], [1.48, 4.43, 12.84], [0.0, 2.95, 14.31], [1.48, 4.43, 15.79], [0.0, 2.95, 17.26], [1.48, 7.38, 6.94], [0.0, 5.9, 8.41], [1.48, 7.38, 9.89], [0.0, 5.9, 11.36], [1.48, 7.38, 12.84], [0.0, 5.9, 14.31], [1.48, 7.38, 15.79], [0.0, 5.9, 17.26], [1.48, 10.33, 6.94], [0.0, 8.85, 8.41], [1.48, 10.33, 9.89], [0.0, 8.85, 11.36], [1.48, 10.33, 12.84], [0.0, 8.85, 14.31], [1.48, 10.33, 15.79], [0.0, 8.85, 17.26], [1.48, 13.28, 6.94], [0.0, 11.8, 8.41], [1.48, 13.28, 9.89], [0.0, 11.8, 11.36], [1.48, 13.28, 12.84], [0.0, 11.8, 14.31], [1.48, 13.28, 15.79], [0.0, 11.8, 17.26], [1.48, 16.23, 6.94], [0.0, 14.75, 8.41], [1.48, 16.23, 9.89], [0.0, 14.75, 11.36], [1.48, 16.23, 12.84], [0.0, 14.75, 14.31], [1.48, 16.23, 15.79], [0.0, 14.75, 17.26], [0.89, 9.04, 31.2], [0.89, 3.37, 31.46], [2.36, 1.27, 30.98], [0.89, 17.66, 30.56], [2.36, 9.92, 30.33], [2.37, 16.23, 29.93], [0.89, 7.51, 29.96], [2.37, 4.85, 29.9], [0.89, 14.78, 29.6], [2.37, 13.52, 29.01], [2.37, 8.36, 28.8], [2.37, 2.61, 28.79], [0.89, 11.42, 28.71], [0.89, 5.68, 28.76], [0.89, 0.52, 28.43], [2.37, 16.91, 27.93], [0.89, 9.12, 27.55], [0.89, 15.47, 27.42], [2.37, 6.62, 27.49], [0.89, 4.15, 27.29], [2.37, 14.01, 26.96], [0.89, 12.72, 26.4], [0.89, 7.55, 26.21], [0.89, 1.84, 26.19], [2.36, 10.64, 26.05], [2.37, 4.93, 26.1], [2.37, 17.45, 25.89], [0.89, 16.15, 25.35], [2.37, 8.33, 25.01], [2.37, 14.7, 24.85], [0.89, 5.85, 24.85], [2.37, 3.37, 24.69], [0.89, 13.26, 24.36], [2.32, 12.01, 23.77], [2.41, 6.73, 23.7], [2.38, 1.07, 23.52], [0.86, 9.91, 23.52], [0.95, 4.15, 23.49], [0.85, 16.67, 23.27], [2.28, 15.44, 22.62], [0.95, 7.52, 22.59], [0.76, 14.02, 22.16], [2.49, 5.1, 22.24], [0.99, 2.68, 22.02], [2.19, 12.61, 21.71], [0.69, 11.31, 21.26], [1.13, 6.08, 21.09], [0.88, 0.3, 21.08], [2.29, 9.27, 21.48], [2.51, 3.47, 20.75], [2.18, 15.94, 20.44], [0.64, 14.66, 19.82], [2.71, 7.17, 20.19], [2.03, 13.14, 19.57], [1.11, 4.53, 19.64], [2.53, 1.74, 19.55], [0.44, 11.58, 19.2], [1.79, 10.06, 19.08], [1.41, 7.4, 18.29], [1.37, 1.48, 17.86]], "relaxed_positions_A": [[1.48, 1.48, 6.94], [0.0, 0.0, 8.41], [1.48, 1.48, 9.89], [0.0, 0.0, 11.36], [1.46, 1.46, 12.85], [-0.01, -0.0, 14.36], [1.39, 1.49, 15.77], [-0.1, 0.15, 17.4], [1.48, 4.43, 6.94], [0.0, 2.95, 8.41], [1.48, 4.43, 9.89], [0.0, 2.95, 11.36], [1.45, 4.42, 12.81], [-0.05, 2.94, 14.3], [1.38, 4.41, 15.75], [-0.16, 2.95, 17.26], [1.48, 7.38, 6.94], [0.0, 5.9, 8.41], [1.48, 7.38, 9.89], [0.0, 5.9, 11.36], [1.47, 7.38, 12.8], [-0.04, 5.88, 14.26], [1.44, 7.34, 15.64], [-0.13, 5.79, 17.2], [1.48, 10.33, 6.94], [0.0, 8.85, 8.41], [1.48, 10.33, 9.89], [0.0, 8.85, 11.36], [1.49, 10.35, 12.83], [0.01, 8.87, 14.23], [1.55, 10.37, 15.76], [-0.02, 8.87, 17.0], [1.48, 13.28, 6.94], [0.0, 11.8, 8.41], [1.48, 13.28, 9.89], [0.0, 11.8, 11.36], [1.51, 13.3, 12.88], [0.06, 11.85, 14.34], [1.63, 13.33, 15.96], [0.22, 11.8, 17.25], [1.48, 16.23, 6.94], [0.0, 14.75, 8.41], [1.48, 16.23, 9.89], [0.0, 14.75, 11.36], [1.49, 16.23, 12.87], [0.06, 14.77, 14.42], [1.52, 16.26, 15.91], [0.26, 14.86, 17.61], [0.88, 9.03, 31.22], [0.88, 3.36, 31.48], [2.36, 1.26, 31.0], [0.88, 17.65, 30.58], [2.36, 9.91, 30.35], [2.36, 16.22, 29.95], [0.88, 7.5, 29.98], [2.36, 4.84, 29.92], [0.88, 14.77, 29.62], [2.36, 13.51, 29.03], [2.36, 8.35, 28.82], [2.36, 2.6, 28.81], [0.88, 11.41, 28.73], [0.88, 5.68, 28.78], [0.88, 0.52, 28.45], [2.36, 16.9, 27.95], [0.88, 9.12, 27.57], [0.88, 15.46, 27.44], [2.36, 6.61, 27.51], [0.88, 4.14, 27.31], [2.36, 14.01, 26.98], [0.88, 12.71, 26.42], [0.88, 7.54, 26.23], [0.88, 1.83, 26.21], [2.35, 10.64, 26.07], [2.36, 4.92, 26.12], [2.36, 17.44, 25.91], [0.88, 16.14, 25.37], [2.36, 8.32, 25.03], [2.36, 14.7, 24.87], [0.88, 5.84, 24.87], [2.36, 3.37, 24.71], [0.88, 13.25, 24.37], [2.32, 12.0, 23.8], [2.39, 6.74, 23.69], [2.38, 1.07, 23.55], [0.85, 9.9, 23.53], [0.93, 4.15, 23.51], [0.84, 16.65, 23.29], [2.29, 15.41, 22.66], [0.93, 7.53, 22.57], [0.77, 13.99, 22.21], [2.47, 5.1, 22.27], [0.99, 2.68, 22.05], [2.2, 12.58, 21.73], [0.69, 11.28, 21.27], [1.08, 6.07, 21.08], [0.88, 0.28, 21.09], [2.28, 9.19, 21.29], [2.5, 3.47, 20.78], [2.19, 15.91, 20.51], [0.65, 14.65, 19.87], [2.65, 7.06, 20.06], [2.04, 13.09, 19.57], [1.09, 4.49, 19.64], [2.55, 1.76, 19.58], [0.46, 11.56, 19.24], [1.82, 10.07, 18.92], [1.34, 7.46, 18.14], [1.26, 1.63, 17.94]], "largest_force_eV_per_A": 0.078}, "run_times": ["structure search with the learned potential PET-MAD and D3 (108 atoms): 237 s on 16 vCPUs (AMD EPYC).", "r²SCAN+rVV10 relaxation of a slab in our DFT code, 3 runs (48 to 108 atoms): 70 to 1,561 s each on 16 vCPUs (Intel Xeon).", "r²SCAN+rVV10 single point of a slab in our DFT code (108 atoms): 280 s on 60 vCPUs (AMD EPYC).", "r²SCAN+rVV10 single point of a slab in our DFT code, 2 runs (48 to 60 atoms): 19 to 51 s each on 16 vCPUs (Intel Xeon)."]}